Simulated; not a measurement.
{"formula": "SrCaMnTiO6", "space_group": "P4mm", "property": "refractive index and optical absorption", "method": {"name": "r²SCAN+U by independent particles, moved to HSE06's gap, without excitons, local fields, phonons or spin–orbit coupling", "program": "dft", "known_error": "We have no test on magnets, and in our tests on 54 other crystals with direct gaps over 1.2 eV, it missed the refractive index measured below the gap by 3% on average."}, "notes": ["The onsets share the error of HSE06's gap. In our tests on 44 magnetic insulators of 3d metals, HSE06 missed the measured gap, mostly an edge of absorption, by 0.7 eV on average, and was usually too wide.", "The remaining notes are on the crystal's structure and ground state.", "In our tests on oxides, the gap in r²SCAN with a U missed measured ones by 0.5 eV on average, and was about as often too wide as too narrow.", "r²SCAN+U can choose the wrong magnetic order, or give one to a crystal that really has none."], "caution": "Some of these results are doubtful; see the notes after them.", "structure": {"cell": {"a": 3.828, "c": 7.648}, "sites": [["Sr", "1a", 0, 0, 0], ["Ca", "1a", 0, 0, 0.4844], ["Mn", "1b", 0.5, 0.5, 0.2483], ["Ti", "1b", 0.5, 0.5, 0.7403], ["O", "1b", 0.5, 0.5, 0.0047], ["O", "1b", 0.5, 0.5, 0.4922], ["O", "2c", 0.5, 0, 0.2566], ["O", "2c", 0.5, 0, 0.7441]], "relaxed_in": "r²SCAN+U (U = 1.7 eV on Mn and 1.4 eV on Ti)", "starting_structure": "a calculated one from the Materials Project"}, "values": {"refractive_index_at_long_wavelengths": 2.37, "electronic_permittivity": 5.61, "refractive_index_at_589_nm": 2.57, "refractive_index_at_589_nm_by_polarisation": {"across c": 2.62, "along c": 2.46}, "birefringence_at_long_wavelengths": 0.057, "birefringence_at_589_nm": 0.152, "abbe_number": null, "onset_of_direct_absorption_at_1_per_μm_eV": 2.29, "onset_above_band_gap_eV": 0.54, "onset_of_direct_absorption_at_10_per_μm_eV": 2.86, "direct_absorption_at_589_nm_per_μm": 0.022, "efficiency_of_an_ideal_solar_cell_0.5_μm_thick_by_direct_absorption_percent": 11.1}, "ground_state": {"method": "r²SCAN+U", "program": "dft", "energy_above_hull_meV_per_atom": 42, "magnetic_order": "antiferromagnetic"}, "notes_on_the_results": {"notes": ["Every transition is moved up by 1.05 eV, which makes the least direct gap 1.76 eV, as in HSE06. That is also its band gap.", "The transition across r²SCAN+U's least direct gap is forbidden or nearly so: its Kane energy 2|p|²/m is under 0.01 eV. The first transition at that point whose mean Kane energy is 1 eV or more lies 1.06 eV higher.", "Direct absorption that is under 1 per μm, but can still matter in a thick piece, begins at the least direct gap of 1.76 eV.", "Some polarisation reaches 1 per μm at 2.28 eV, and at 2.99 eV all of them do, a spread of 0.71 eV. By axis, it is first reached at 2.28 eV across c and 2.99 eV along c.", "Up to 9 eV, the mean ε₂, smoothed by 0.1 eV, has peaks of 3.2 at 3.3 eV, 6.4 at 5.2 eV and 7.5 at 6.1 eV.", "Light of 589 nm lies above the direct gap, so the index there is the real part of a complex one, which we haven't tested and which can change fast with the wavelength. The mean index rises by 0.1918 from 656 to 486 nm, for an Abbe number of 8.2, which doesn't count, since the crystal absorbs at or near those wavelengths.", "Sunlight (AM1.5G) offers 20.9 mA/cm² above the band gap of 1.76 eV, of which a film 500 nm thick on a mirror, with no reflection at its front, absorbs 8.4. With only the radiative loss of a perfect absorber with that gap, a film's efficiency would be 11.1%. That is as uncertain as the absorption near the edge.", "The shift exceeds the gap that it corrects, so the strength of the absorption near the edge is uncertain. Where that absorption is strong, the index is uncertain too, even at long wavelengths. In a magnet one shift for all transitions is crude, and those within an ion's own shell, which colour many such crystals, are missing.", "The remaining notes are on the crystal's structure and ground state.", "Another structure of this formula, one from the Materials Project in space group P2_1, lies 31 meV per atom below the crystal."]}, "run_times": {"this_property": ["HSE06 single point with band energies (20 atoms, 32 k-points, bands at 1 k-point, spin-polarised): 22 s on 16 vCPUs (AMD EPYC).", "r²SCAN+U single point with independent-particle optics (20 atoms, 200 k-points, 100-point k-mesh for the optics, 176 bands, k·p interpolation between the k-points, spin-polarised): 65 s on 16 vCPUs (AMD EPYC).", "r²SCAN+U single point with independent-particle optics (20 atoms, 200 k-points, 1 k-point for the optics, 65 empty bands, spin-polarised): 19 s on 16 vCPUs (AMD EPYC).", "Together these used 28 vCPU-minutes."]}}